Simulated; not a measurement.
{"formula": "Ra4TeSe3", "space_group": "Pmmm", "property": "spin–orbit splittings at the band edges", "method": {"name": "r²SCAN with spin–orbit coupling", "program": "dft", "known_error": "In our tests on 11 semiconductors with no atom heavier than tellurium, r²SCAN's split-off energies were typically 5% under the measured ones (in Carrier and Wei, arXiv:cond-mat/0403409), while its gaps are usually too narrow, and its spin splittings have had only one test against measurement (Sakano et al., arXiv:1205.3005)."}, "notes": ["The bands, and so the gap, were made self-consistent with spin–orbit coupling, with no atom moved.", "The crystal has an inversion, which with time reversal keeps every level twofold, so no band's spins are split.", "Coordinates of k are in the reciprocal axes of the conventional cell.", "The remaining notes are on the crystal's structure and ground state.", "Nearly all the compounds of Ra from which the hull is built are copies of like elements' compounds, so a missing competing phase is likelier than usual.", "The gap in r²SCAN+rVV10 is typically 20 to 30% too narrow, by our tests.", "With spin–orbit coupling a gap in r²SCAN+rVV10 is usually too narrow, so it needn't be nearer the real one than the gap without."], "structure": {"cell": {"a": 4.878, "b": 6.926, "c": 9.782}, "sites": [["Ra", "1a", 0, 0, 0], ["Ra", "1c", 0, 0, 0.5], ["Ra", "2t", 0.5, 0.5, 0.2624], ["Te", "1e", 0, 0.5, 0], ["Se", "1g", 0, 0.5, 0.5], ["Se", "2s", 0.5, 0, 0.253]], "relaxed_in": "r²SCAN+rVV10", "starting_structure": "a guess, made by putting other elements into another crystal's structure, with its cell estimated from like compounds, by learned potentials and a fit to DFT's volumes"}, "values": {"r²SCAN_gap_without_the_coupling_eV": 2.4, "r²SCAN_gap_with_the_coupling_eV": 2.17, "valence_top_at": "Γ", "conduction_bottom_at": "zone-boundary point k = (0.5, 0, 0)", "valence_spin_splitting_meV": 0, "valence_spin_splitting_coefficient_α_eV_Å": 0, "conduction_spin_splitting_meV": 0, "conduction_spin_splitting_coefficient_α_eV_Å": 0}, "ground_state": {"method": "r²SCAN+rVV10", "program": "dft", "energy_above_hull_meV_per_atom": 18, "magnetic_order": "none"}, "notes_on_the_results": {"notes": ["Without the coupling, neither edge is a threefold level that lies clear of the other bands, so no split-off energy is given."]}, "run_times": {"this_property": ["r²SCAN single point, 2 runs (8 atoms): 12 s (36 k-points) and 39 s (120 k-points) on 4 vCPUs (Intel Xeon).", "r²SCAN single point with band energies, 2 runs (8 atoms, 36 k-points): 21 s (bands at 18 k-points) and 36 s (bands at 54 k-points) on 4 vCPUs (Intel Xeon).", "r²SCAN+SOC single point with band energies (8 atoms, 36 k-points, with a search for the band edges over many further k-points): 6.9 min on 16 vCPUs (Intel Xeon).", "Together these used 2.0 vCPU-hours."]}}